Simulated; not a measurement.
{"formula": "Nb2Co3Rh3", "space_group": "Pmmm", "property": "magnetic moments under pressure", "method": {"name": "r²SCAN, from cells of slightly less and more volume with the shape and atoms relaxed, at 0 K", "program": "dft", "known_error": "In our tests of r²SCAN on three strongly magnetic metals, the net moment's fall with pressure was within 12% of the measured one in two of them, but three times too small in YFe₂, and in 29 crystals whose d ln m/d ln V was 1 or more, another meta-GGA found no magnetic order in half, and typically differed by a factor of two in the rest."}, "notes": ["The remaining notes are on the crystal's structure and ground state.", "r²SCAN puts the magnetic metals Cr, Fe and Co too low in energy beside many of their compounds, so one that has been made can seem unstable, most of all where that element is among its competing phases.", "r²SCAN can give a metal moments that are too large, or that the real one lacks, and can choose the wrong order."], "values": {"log_moment_slope_with_log_volume": 1.64, "hydrostatic_bulk_modulus_GPa": 214}, "structure": {"cell": {"a": 3.716, "b": 3.772, "c": 7.681}, "sites": [["Nb", "2q", 0, 0, 0.2436], ["Co", "1b", 0.5, 0, 0], ["Co", "1e", 0, 0.5, 0], ["Co", "1g", 0, 0.5, 0.5], ["Rh", "1d", 0.5, 0, 0.5], ["Rh", "2t", 0.5, 0.5, 0.2421]], "relaxed_in": "r²SCAN", "starting_structure": "a calculated one from the Alexandria database"}, "ground_state": {"method": "r²SCAN", "program": "dft", "energy_above_hull_meV_per_atom": 28, "magnetic_order": "ferromagnetic"}, "notes_on_the_results": {"notes": ["With 2% less and more volume (steps of 0.02 in ln V), and the shape and atoms relaxed, in the same magnetic order, the pressure changes by +4.51 and −4.07 GPa, which is a bulk modulus of 214 GPa. Each 1% of volume changes a by 0.18%, b by 0.20% and c by 0.62%.", "The integral of the spin density's size, which is 0.77 μB per atom, changes by −3.31% when squeezed and by +3.26% when stretched, so d ln m/d ln V is 1.64. The net moment changes by −0.070 and +0.061 μB per formula unit."]}, "run_times": {"this_property": ["r²SCAN relaxation in a fixed cell, 8 runs (8 atoms, 800 k-points, spin-polarised): from 22 s (4 steps) to 50 s (3 steps) on 16 vCPUs, summing to 5.2 min."]}}